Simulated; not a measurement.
{"formula": "Pu2VCl8", "space_group": "C2/m", "property": "effective masses", "method": {"name": "r²SCAN+U+rVV10 without spin–orbit coupling or phonons, as the bare bands' conductivity masses, averaged over each edge's carriers at 300 K", "program": "The DFT code and BoltzTraP2 26.3.1"}, "notes": ["A carrier's mass is the harmonic mean over directions.", "The distance to the next band is the least at one k-point, among the states within 0.1 eV of the edge.", "A density-of-states mass is that of one band with both spins which would hold as many carriers.", "The moments are held in their order, which a real crystal may have lost at 300 K. Another order, even of nearly the same energy, can halve or double a heavy mass.", "Values are capped at 50 mₑ. A heavier mass is only rough, and the interpolation's noise can make it far too light.", "These masses can depend strongly on the U, and with the same U two codes differed by a quarter in one of our tests. Real carriers in such a crystal may hop as small polarons, which are left out.", "In reality an actinide's 5f bands are much changed by spin–orbit coupling and by correlation, which are left out, so the figures for any edge that is made of them are only a rough guide.", "Coordinates of k are in the reciprocal axes of the conventional cell.", "The remaining notes are on the crystal's structure and ground state.", "A partly filled 5f shell has several states in r²SCAN, and a calculation can end in one that is up to 0.1 eV per atom above the lowest, with another gap and another ranking of the magnetic orders.", "r²SCAN puts the filled 5f levels of plutonium too high and the empty ones too low, so the real gap may be much wider than r²SCAN's, as it was by 1.5 to 2 eV in our tests of three dioxides.", "r²SCAN+U+rVV10 can choose the wrong magnetic order, or give one to a crystal that really has none."], "caution": "Some of these results are doubtful; see the notes after them.", "values": {"electron_mass_mₑ": 26, "electron_masses_by_direction_mₑ": {"along b": 9.3, "at 13° from [101]": "over 50", "at 28° from c": "over 50"}, "electron_mass_within_layers_mₑ": 18, "electron_density_of_states_mass_mₑ": 16, "effective_density_of_conduction_states_at_300_K_per_cm3": 1.7e+21, "conduction_bottom_at": "near k = (0.03, 0.46, −0.01)", "distance_to_the_next_conduction_band_of_its_spin_eV": 0.0, "distance_to_the_conduction_bottom_of_the_other_spin_eV": 1.7, "hole_mass_mₑ": 8.3, "hole_masses_by_direction_mₑ": {"along b": 2.9, "at 12° from a": "over 50", "at 12° from the normal to the ab plane": "over 50"}, "hole_mass_within_layers_mₑ": 5.6, "hole_density_of_states_mass_mₑ": 6.6, "effective_density_of_valence_states_at_300_K_per_cm3": 4.2e+20, "valence_top_at": "Γ", "distance_to_the_next_valence_band_of_its_spin_eV": 0.07, "distance_to_the_valence_top_of_the_other_spin_eV": 2.04}, "structure": {"cell": {"a": 19.823, "b": 3.878, "c": 7.22, "beta": 95.34}, "sites": [["Pu", "4i", 0.3448, 0, 0.6719], ["V", "2a", 0, 0, 0], ["Cl", "4i", 0.1034, 0, 0.5337], ["Cl", "4i", 0.126, 0, 0.0329], ["Cl", "4i", 0.2596, 0, 0.3124], ["Cl", "4i", 0.4914, 0, 0.7755]], "relaxed_in": "r²SCAN+U+rVV10 (U = 1 eV on V)", "starting_structure": "a calculated one from the Alexandria database"}, "ground_state": {"method": "r²SCAN+U+rVV10", "program": "dft", "energy_above_hull_meV_per_atom": 44, "magnetic_order": "ferromagnetic", "kind_of_order_is_decided_in_this_method": false}, "notes_on_the_results": {"notes": ["Electrons, whose edge lies at a point near k = (0.03, 0.46, −0.01): 9.28 mₑ along b, 160 at 13° from [101] and 360 at 28° from c, with a harmonic mean of 25.7. Within the layers the mass runs from 9.28 mₑ along b to 160 at 17° from [101], with a harmonic mean of 17.6, or 15.7 with the heavier counted as 50. Their density-of-states mass, that of one band with both spins which would hold as many carriers as all their valleys do, is 16.4 mₑ. At the edge's own wavevector, the next band of its spin lies 0.03 eV higher. Among the states within 0.1 eV of the edge, that vertical distance falls to zero. The other spin's edge lies about 1.70 eV higher.", "Holes, whose edge lies at Γ: 2.85 mₑ along b, 200 at 12° from a and 260 at 12° from the normal to the ab plane, with a harmonic mean of 8.33. Within the layers the mass runs from 2.85 mₑ along b to 230 at 17° from [101], with a harmonic mean of 5.63, or 5.39 with the heavier counted as 50. Their density-of-states mass, that of one band with both spins which would hold as many carriers as all their valleys do, is 6.57 mₑ. At the edge's own wavevector, the next band of its spin lies 0.15 eV lower. Among the states within 0.1 eV of the edge, that vertical distance falls to about 0.07 eV. The other spin's edge lies about 2.04 eV lower.", "HSE06 puts the conduction bottom at Γ, so the electrons' masses may differ from these.", "The gap of these bands, 0.56 eV, is well under HSE06's, 2.16, so their edges may be other states than the real ones, or have other shapes.", "The real crystal may be a metal, without these band edges.", "The remaining notes are on the crystal's structure and ground state.", "The ground state's moments on plutonium are the spins alone, without the orbital moments that spin–orbit coupling brings. The real moments on plutonium, and their order, may be quite different, or they may vanish.", "The magnetic order is undecided, since the lowest states are too close to rank with confidence."], "on_the_method": {"known_error": "We have no test on magnets or on bands as narrow as its electrons' and holes', whose masses depend strongly on the functional and the U, and whose real carriers often hop as small polarons."}}, "run_times": {"this_property": ["r²SCAN+U+rVV10 single point with band energies, 5 runs (11 atoms, 288 k-points, spin-polarised): from 85 s (bands at 301 k-points) to 4.6 min (bands at 320 k-points) on 16 vCPUs, summing to 16 min.", "BoltzTraP2, band interpolation and Boltzmann transport (11 atoms, 10 bands, 325 irreducible k-points): 8 s on 4 vCPUs (AMD EPYC).", "Together these used 4.3 vCPU-hours."]}}